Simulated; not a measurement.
{"formula": "VFe6Si", "space_group": "P4/mmm", "property": "magnetic moments under pressure", "method": {"name": "r²SCAN, from cells of slightly less and more volume with the shape and atoms relaxed, at 0 K", "program": "dft", "known_error": "In our tests of r²SCAN on three strongly magnetic metals, the net moment's fall with pressure was within 12% of the measured one in two of them, but three times too small in YFe₂, and in 29 crystals whose d ln m/d ln V was 1 or more, another meta-GGA found no magnetic order in half, and typically differed by a factor of two in the rest."}, "notes": ["The remaining notes are on the crystal's structure and ground state.", "r²SCAN puts the magnetic metals Cr, Fe and Co too low in energy beside many of their compounds, so one that has been made can seem unstable, most of all where that element is among its competing phases.", "r²SCAN can give a metal moments that are too large, or that the real one lacks, and can choose the wrong order."], "values": {"log_moment_slope_with_log_volume": 1.28, "hydrostatic_bulk_modulus_GPa": 154}, "structure": {"cell": {"a": 4.012, "c": 5.752}, "sites": [["V", "1a", 0, 0, 0], ["Fe", "1b", 0, 0, 0.5], ["Fe", "1c", 0.5, 0.5, 0], ["Fe", "4i", 0, 0.5, 0.2508], ["Si", "1d", 0.5, 0.5, 0.5]], "relaxed_in": "r²SCAN", "starting_structure": "a calculated one from the Open Quantum Materials Database"}, "ground_state": {"method": "r²SCAN", "program": "dft", "energy_above_hull_meV_per_atom": 39, "magnetic_order": "ferrimagnetic"}, "notes_on_the_results": {"notes": ["With 2% less and more volume (steps of 0.02 in ln V), and the shape and atoms relaxed, in the same magnetic order, the pressure changes by +3.22 and −2.92 GPa, which is a bulk modulus of 154 GPa. Each 1% of volume changes a by 0.40% and c by 0.20%.", "The integral of the spin density's size, which is 2.17 μB per atom, changes by −2.63% when squeezed and by +2.49% when stretched, so d ln m/d ln V is 1.28. The net moment changes by −0.271 and +0.257 μB per formula unit."]}, "run_times": {"this_property": ["r²SCAN relaxation in a fixed cell, 7 runs (8 atoms, 864 k-points, spin-polarised): from 10 s (1 step) to 28 s (2 steps) on 16 vCPUs, summing to 1.8 min."]}}